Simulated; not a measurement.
{"formula": "Li2CdSiO4", "space_group": "Pmn2_1", "property": "surface energy and band edges", "of": {"face": "(1 2 0)", "termination": "Li, with CdO at 0.13 Å, O at 0.45 Å and LiO2 at 1.19 Å beneath it as cut"}, "method": {"name": "r²SCAN on a slab, with HSE06 for the band edges that are marked so", "program": "dft", "known_error": "In our tests on ten faces, ionisation energies were on average 0.4 eV off in HSE06 and 0.8 in r²SCAN, and up to 1.1 and 1.7 too low (MgO), and seven faces' affinities 0.3 and 0.4 eV off on average, and up to 0.9 and 1.2; the surface energy is untested."}, "notes": ["The band edges are the crystal's own, and leave out the face's states in the gap.", "The cut isn't flat, but goes round some atoms.", "The cut breaks 11.3 Li–O (1.94 to 2.02 Å) and 2.8 Cd–O (2.17 Å) bonds per nm², for the two new faces together.", "The slab is bare and stoichiometric. A learned potential (PET-OMat) chose its cut and starting positions, from which r²SCAN relaxed it, with its middle held. A reconstruction may have been missed.", "The remaining notes are on the crystal's structure and ground state.", "The gap in r²SCAN is typically 20 to 30% too narrow, by our tests."], "values": {"surface_energy_J_per_m2": 0.76, "ionisation_energy_eV": 6.04, "electron_affinity_eV": 2.56, "ionisation_energy_hse06_eV": 6.77, "electron_affinity_hse06_eV": 2.19, "gap_at_face_eV": 3.27, "filled_surface_states_above_valence_top_eV": 0.21, "tensile_surface_stress_averaged_over_directions_N_per_m": -0.1, "outer_atoms_move_out_from_slab_middle_A": {"Li": -0.11}}, "structure": {"cell": {"a": 6.505, "b": 5.323, "c": 5.043}, "sites": [["Li", "4b", 0.2495, 0.1703, 0], ["Cd", "2a", 0, 0.3226, 0.4962], ["Si", "2a", 0, 0.6871, 0.0071], ["O", "2a", 0, 0.3854, 0.9329], ["O", "2a", 0, 0.7112, 0.3305], ["O", "4b", 0.2024, 0.8272, 0.8831]], "relaxed_in": "r²SCAN", "starting_structure": "a calculated one from the Materials Cloud three-dimensional crystals database, as copied in the data set Massive Atomic Diversity", "slab": {"atoms": 128, "thickness_A": 19.7, "surface_cell": {"a": 5.04, "b": 14.06, "gamma": 90.0}}}, "ground_state": {"method": "r²SCAN", "program": "dft", "energy_above_hull_meV_per_atom": 0, "magnetic_order": "none"}, "run_times": {"this_property": ["The learned potential PET-OMat, first guess at the structure, which DFT may not use (16 atoms): 8 s on 4 vCPUs (AMD EPYC).", "The learned potential PET-OMat, screening and relaxations of candidate slabs, 3 runs (at most 128 atoms): from 2.6 min (1 face) to 11 min (13 faces) on 16 vCPUs (AMD EPYC), summing to 17 min.", "r²SCAN relaxation in a fixed cell, 6 runs (cell with vacuum): from 17 s (32 atoms, 12 k-points, 5 steps) to 2.3 min (128 atoms, 8 k-points, 5 steps) on 16 vCPUs (Intel Xeon), summing to 5.2 min.", "r²SCAN single point, 7 runs: from 14 s (16 atoms, 72 k-points) to 2.3 min (48 atoms, 16 k-points, cell with vacuum) on 4 vCPUs (Intel Xeon), summing to 6.4 min.", "r²SCAN single point, 5 runs (cell with vacuum): from 17 s (80 atoms, 3 k-points) to 68 s (128 atoms, 8 k-points) on 16 vCPUs (Intel Xeon), summing to 3.5 min.", "r²SCAN single point with band energies, 3 runs (cell with vacuum): from 37 s (48 atoms, 16 k-points, bands at 22 k-points) to 4.3 min (128 atoms, 8 k-points, bands at 18 k-points) on 16 vCPUs (Intel Xeon), summing to 6.7 min.", "r²SCAN single point with band energies, 2 runs (16 atoms, bands at 1 k-point): 16 s (54 k-points) and 18 s (36 k-points) on 4 vCPUs (Intel Xeon).", "HSE06 single point with band energies (16 atoms, 36 k-points, bands at 3 k-points): 16 s on 16 vCPUs (Intel Xeon).", "HSE06 single point, 3 runs (cell with vacuum): from 16 s (32 atoms, 6 k-points) to 2.1 min (48 atoms, 6 k-points) on 16 vCPUs, summing to 3.5 min.", "Together these used 10 vCPU-hours.", "These runs were for 3 cuts of its faces together."]}}